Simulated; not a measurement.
{"formula": "Cs3KNp2Te6", "space_group": "C2/m", "property": "effective masses", "method": {"name": "r²SCAN+rVV10 without spin–orbit coupling or phonons, as the bare bands' conductivity masses, averaged over each edge's carriers at 300 K", "program": "The DFT code and BoltzTraP2 26.3.1"}, "notes": ["A carrier's mass is the harmonic mean over directions.", "The distance to the next band is the least at one k-point, among the states within 0.1 eV of the edge.", "The masses are averaged over magnetic domains.", "The moments are held in their order, which a real crystal may have lost at 300 K. Another order, even of nearly the same energy, can halve or double a heavy mass.", "Values are capped at 50 mₑ. A heavier mass is only rough, and the interpolation's noise can make it far too light.", "In reality an actinide's 5f bands are much changed by spin–orbit coupling and by correlation, which are left out, so the figures for any edge that is made of them are only a rough guide.", "The remaining notes are on the crystal's structure and ground state.", "A partly filled 5f shell has several states in r²SCAN, and a calculation can end in one that is up to 0.1 eV per atom above the lowest, with another gap and another ranking of the magnetic orders.", "The ground state's moments on neptunium are the spins alone, without the orbital moments that spin–orbit coupling brings. The real moments on neptunium, and their order, may be quite different, or they may vanish.", "With moments on an open 5f shell, the gap in r²SCAN+rVV10 was typically one to two thirds of HSE06's in our tests, both without spin–orbit coupling, which may narrow them.", "With spin–orbit coupling a gap in r²SCAN+rVV10 is usually too narrow, so it needn't be nearer the real one than the gap without.", "r²SCAN+rVV10 can choose the wrong magnetic order, or give one to a crystal that really has none."], "caution": "Some of these results are doubtful; see the notes after them.", "values": {"electron_mass_mₑ": 39, "electron_masses_by_direction_mₑ": {"along b": 21, "at 3° from a": 36, "at 3° from the normal to the ab plane": "over 50"}, "electron_density_of_states_mass_mₑ": 11, "effective_density_of_conduction_states_at_300_K_per_cm3": 9.1e+20, "distance_to_the_next_conduction_band_of_its_spin_eV": 0.0, "hole_mass_mₑ": 3.3, "hole_masses_by_direction_mₑ": {"along b": 2.4, "at 19° from [101]": 2.7, "at 12° from [10−1]": 7.3}, "hole_density_of_states_mass_mₑ": 2.4, "effective_density_of_valence_states_at_300_K_per_cm3": 9.3e+19, "distance_to_the_next_valence_band_of_its_spin_eV": 0.05}, "structure": {"cell": {"a": 8.115, "b": 14.001, "c": 9.187, "beta": 106.92}, "sites": [["Cs", "2a", 0, 0, 0], ["Cs", "4g", 0, 0.3497, 0], ["K", "2d", 0, 0.5, 0.5], ["Np", "4h", 0, 0.1683, 0.5], ["Te", "4i", 0.1949, 0, 0.6882], ["Te", "8j", 0.2484, 0.1853, 0.3022]], "relaxed_in": "r²SCAN+rVV10", "starting_structure": "a calculated one from the Alexandria database"}, "ground_state": {"method": "r²SCAN+rVV10", "program": "dft", "energy_above_hull_meV_per_atom": 5, "magnetic_order": "antiferromagnetic"}, "notes_on_the_results": {"notes": ["Electrons: 21.3 mₑ along b, 36.0 at 3° from a and 320 at 3° from the normal to the ab plane, with a harmonic mean of 38.5. Their density-of-states mass, with all bands and valleys, is 11.0 mₑ. At the edge's own wavevector, the next band of its spin lies 0.13 eV higher. Among the states within 0.1 eV of the edge, that vertical distance falls to zero.", "The gap of these bands, 0.88 eV, is well under HSE06's, 1.67, so their edges may be other states than the real ones, or have other shapes.", "The magnetic cell is twice as large as the crystal's primitive cell. That folds the bands, so the next band can be the same one, brought from another wavevector.", "The remaining notes are on the crystal's structure and ground state.", "The ground state's band edges weren't searched for again with spin–orbit coupling, so its gap with that may be too wide."], "on_the_method": {"known_error": "We have no test on magnets or on bands as narrow as its electrons' and holes', whose masses depend strongly on the functional, and whose real carriers often hop as small polarons."}}, "run_times": {"this_property": ["r²SCAN+rVV10 single point with band energies, 5 runs (24 atoms, 48 k-points, spin-polarised): from 17 min (bands at 77 k-points) to 19 min (bands at 320 k-points) on 16 vCPUs (AMD EPYC), summing to 91 min.", "BoltzTraP2, band interpolation and Boltzmann transport (24 atoms, 34 bands, 317 irreducible k-points): 16 s on 4 vCPUs (Intel Xeon).", "Together these used 24 vCPU-hours."]}}